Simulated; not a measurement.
{"formula": "Ca6SeS5", "space_group": "C2/m", "property": "lattice thermal conductivity", "of": {"temperature_K": 600}, "method": {"name": "the phonons' Boltzmann equation with three-phonon, four-phonon and isotope scattering, and wave-like tunnelling between branches, on forces from r²SCAN", "program": "The DFT code, phono3py 4.13 and FourPhonon 1.3, with our own scripts for the force constants", "known_error": "In our test of r²SCAN near 300 K on 44 crystals that are bonded in three dimensions, it lay typically 13% above single crystals' measured values and 50% above polycrystals', and one in ten was off by a factor of 2."}, "notes": ["Se and S are ordered here on sites with like surroundings, over which a real sample may mix them at random. The conductivity is the ordered model's. Scattering by disorder is left out, so the disordered alloy's may be several times lower, above all where it mixes unlike masses.", "The conductivity is a mean over directions, for the perfect lattice as it is at 0 K, whether or not that survives to this temperature.", "The force constants were fitted to the forces in 118 randomly displaced supercells, with Born charges found by perturbation theory with r²SCAN.", "The strongest bonds set the cubic forces' share, which says little of a loosely held atom.", "The carriers' medians are weighted by the heat that each mode carries, and that of the free path needn't be the product of the other two. These medians follow whichever modes still carry the heat, so more scattering can raise them.", "Branches are counted from the lowest at each wavevector.", "The phonons' mesh has 810 wavevectors, and a listed mode's share of the heat is that of all its equivalent wavevectors together. The modes nearest Γ also stand for the longer waves that the mesh misses, so their shares, and those of the lowest frequencies, depend on the mesh. The four-phonon rates are sampled at random, so the lifetime and share of a mode that is scattered mostly that way can be far off.", "Tunnelling between branches is in the conductivity, and is left out of the shares of the heat and of the medians.", "This cell is nearly made up of copies of a smaller one, whose branches it folds together, so tunnelling's share isn't settled. In our test, on structures that a learned potential relaxed and with its forces, practically pure MgO, Si and AlN in cells of 16 to 64 atoms got 11 to 25% less conductivity than in their own cells, and up to 22% of it counted as tunnelling, against under 1%.", "An element's sites are numbered in the order in which the structure lists them.", "Wavevectors q are in the reciprocal axes of the conventional cell. After ≡ comes the shortest equivalent one.", "The remaining notes are on the crystal's structure and ground state.", "The gap in r²SCAN is typically 20 to 30% too narrow, by our tests."], "structure": {"cell": {"a": 7.027, "b": 12.169, "c": 7.025, "beta": 109.48}, "sites": [["Ca", "4i", 0.2548, 0, 0.7464], ["Ca", "8j", 0.2461, 0.3303, 0.7476], ["Se", "2a", 0, 0, 0], ["S", "2d", 0, 0.5, 0.5], ["S", "4g", 0, 0.3334, 0], ["S", "4h", 0, 0.166, 0.5]], "relaxed_in": "r²SCAN", "starting_structure": "a calculated one from the Alexandria database"}, "values": {"conductivity_W_per_m_K": 4.9, "conductivity_by_axis_W_per_m_K": {"a": 5.0, "b": 4.9, "c": 5.1}, "principal_conductivities_W_per_m_K": [4.7, 4.9, 5.2], "isotopically_pure_conductivity_W_per_m_K": 5.0, "conductivity_in_100_nm_grains_W_per_m_K": 3.5, "conductivity_by_axis_within_one_100_nm_grain_W_per_m_K": {"a": 3.5, "b": 3.3, "c": 3.6}, "frequency_below_which_heat_is_carried_in_100_nm_grains_cm-1": {"50%": 93, "90%": 202}, "percent_of_heat_by_the_lowest_three_branches_in_100_nm_grains": 59, "lattice_thermal_diffusivity_mm2_per_s": 2.9, "isochoric_heat_capacity_MJ_per_m3_K": 1.72, "heat_carriers": {"median_free_path_nm": 24, "median_speed_km_per_s": 3.2, "median_lifetime_ps": 7.3, "percent_of_heat_capacity_that_carries_half_the_heat": 1.4}, "frequency_below_which_heat_is_carried_cm-1": {"50%": 73, "90%": 178}, "percent_of_heat_by_frequency_cm-1": {"0 to 25": 11, "25 to 50": 23, "50 to 75": 18, "75 to 100": 17, "100 to 125": 8, "125 to 150": 9, "150 to 175": 5, "175 to 200": 3, "200 to 225": 2, "225 to 250": 1, "over 250": 4}, "percent_of_heat_by_branch": {"1": 40, "2": 16, "3": 16, "4": 2, "5": 2, "6": 2, "7 to 36": 22}, "modes_that_carry_the_most_heat": [{"branch": 1, "at": "q = (0, 1/5, 0)", "equivalent_wavevectors": 2, "frequency_cm-1": 19, "speed_km_per_s": 3.5, "lifetime_ps": 230, "percent_of_heat": 4.2}, {"branch": 2, "at": "q = (1/9, 0, −1/9)", "equivalent_wavevectors": 2, "frequency_cm-1": 23, "speed_km_per_s": 3.4, "lifetime_ps": 160, "percent_of_heat": 2.8}, {"branch": 1, "at": "q = (1/9, 0, −1/9)", "equivalent_wavevectors": 2, "frequency_cm-1": 22, "speed_km_per_s": 3.4, "lifetime_ps": 150, "percent_of_heat": 2.6}, {"branch": 1, "at": "q = (0, 1/5, 1/9)", "equivalent_wavevectors": 4, "frequency_cm-1": 27, "speed_km_per_s": 3.5, "lifetime_ps": 81, "percent_of_heat": 2.4}, {"branch": 1, "at": "q = (1/9, 1/5, 0)", "equivalent_wavevectors": 4, "frequency_cm-1": 27, "speed_km_per_s": 3.5, "lifetime_ps": 79, "percent_of_heat": 2.4}, {"branch": 3, "at": "q = (0, 0, 1/9)", "equivalent_wavevectors": 2, "frequency_cm-1": 34, "speed_km_per_s": 6.1, "lifetime_ps": 39, "percent_of_heat": 2.1}, {"branch": 3, "at": "q = (1/9, 0, 0)", "equivalent_wavevectors": 2, "frequency_cm-1": 34, "speed_km_per_s": 6.1, "lifetime_ps": 36, "percent_of_heat": 1.9}, {"branch": 1, "at": "q = (1/9, 1/5, 1/9)", "equivalent_wavevectors": 4, "frequency_cm-1": 37, "speed_km_per_s": 3.3, "lifetime_ps": 76, "percent_of_heat": 1.7}], "heat_capacity_weighted_anharmonic_linewidth_percent_of_frequency": 2.0, "that_linewidth_without_four_phonon_scattering_percent": 1.0, "cubic_forces_at_classical_thermal_displacements_percent_of_harmonic": 25, "four_phonon_percent_of_heat_carrying_phonons_scattering": 15, "tunnelling_percent_of_conductivity": null}, "ground_state": {"method": "r²SCAN", "program": "dft", "energy_above_hull_meV_per_atom": 5, "magnetic_order": "none"}, "notes_on_the_results": {"notes": ["The direction of the lowest principal value lies 26° from the normal to b and c.", "The conductivity would be 28% higher without four-phonon scattering, and unchanged in the relaxation-time approximation.", "Our own correction for the longest sound waves, which phono3py's mesh samples poorly, gives 10% of the conductivity.", "The grains' walls are taken to scatter every phonon. The conductivity in grains includes 0.46 W/(m K) of tunnelling, which was calculated again with the walls' scattering added to the modes' widths. The values by axis within one grain include tunnelling.", "Tunnelling isn't calculated again for the mean values without four-phonon scattering and with one isotope of each element, but is held at 0.45 W/(m K).", "By the fitted force constants, the lowest optical mode at Γ is 129 cm⁻¹, with 55% of its kinetic energy on Se and 37% on Ca (21% on Ca1 and 16% on Ca2); and the lowest mode of the waves that double the cell, at the zone-boundary point q = (1, 0, 0) ≡ (0, 1, 0), is 86 cm⁻¹, with 43% of its kinetic energy on Se, 40% on Ca (29% on Ca1 and 10% on Ca2) and 18% on S. A mode can be low because its atoms are heavy, so these shares needn't show which atom is held most loosely.", "A separate calculation of its harmonic spectrum, by frozen waves, found no imaginary mode at its own wavevectors."]}, "run_times": {"this_property": ["Drawing of randomly displaced supercells: 2 s on 4 vCPUs (AMD EPYC).", "r²SCAN single point, 110 runs: from 6 s (48 atoms, 6 k-points) to 33 s (60 atoms, 16 k-points) on 16 vCPUs (AMD EPYC), summing to 24 min.", "r²SCAN single point, 12 runs (36 atoms, 2×2×2 k-mesh): 21 to 26 s each on 4 vCPUs (AMD EPYC), summing to 4.7 min.", "r²SCAN DFPT permittivity and Born charges with their ground state (12 atoms, 36 k-points, further k-points of its own for the field's response): 21 s on 16 vCPUs (AMD EPYC).", "phono3py and FourPhonon, phonon Boltzmann transport with three-phonon scattering and randomly sampled four-phonon processes, after a fit of force constants to given forces (12 atoms, 810 three-phonon q-points): 7.0 min on 16 vCPUs (AMD EPYC).", "Together these used 8.8 vCPU-hours."]}}